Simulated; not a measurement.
{"formula": "Mg2RhIn3", "space_group": "P6_3/mmc", "property": "relaxed structure and formation energy", "method": {"name": "r²SCAN", "program": "dft", "known_error": "On alloys and other crystals with few anions or none in our tests, it missed measured formation enthalpies by 0.05 eV per atom and volumes by 1.5% on average. Its competing phases and elements may have used any of our builds. Put on one zero, their energies agreed within 0.13 meV per atom in nine of ten, but about one magnetic run in fifty ended in another state."}, "notes": ["A learned potential took the relaxation's first steps, and DFT finished it. No distortion of lower symmetry was looked for, except any that an order of spins or orbitals brings, so the crystal may be unstable against one.", "The hull is built from a list of measured and predicted phases of these elements, in the same method. Most of those were relaxed by a learned potential and then loosely by DFT, which in a few left the potential's cell as it was.", "In our tests the cohesive energies of 22 transition metals missed by 0.4 eV per atom on average, and a compound carries its elements' errors in proportion.", "The states at the Fermi level are averaged over about 0.1 eV.", "The formation energy is relative to hcp Mg, fcc Rh and tetragonal In."], "structure": {"cell": {"a": 5.794, "c": 8.677}, "sites": [["Mg", "4f", "1/3", "2/3", 0.0566], ["Rh", "2a", 0, 0, 0], ["In", "6h", 0.8327, 0.6654, 0.25]], "relaxed_in": "r²SCAN", "before_relaxation": {"source": "a guess, made by putting other elements into a known structure and scaling its cell", "space_group": "P6_3/mmc", "cell": {"a": 5.623, "c": 8.904}, "sites": [["Mg", "4f", "1/3", "2/3", 0.0554], ["Rh", "2a", 0, 0, 0], ["In", "6h", 0.8392, 0.6784, 0.25]]}}, "values": {"formation_energy_eV_per_atom": -0.18, "energy_above_hull_meV_per_atom": 158, "cohesive_energy_eV_per_atom": 2.86, "band_gap_eV": 0.0, "states_at_fermi_level_per_eV_per_atom": 0.37, "unenhanced_sommerfeld_coefficient_mJ_per_K2_per_mol_of_atoms": 0.86, "density_g_per_cm3": 6.53, "volume_Å3_per_atom": 21.03, "magnetic_order": "none", "dimensions_of_bonding": 3, "is_polar": false, "nearest_neighbours_Å": {"Rh–In": 2.74, "Mg–In": 3.14}, "neighbours": {"Mg": "9 In (3 at 3.14 and 6 at 3.35 Å), 4 Mg (1 at 3.36 and 3 at 3.49 Å) and 3 Rh at 3.38 Å", "Rh": "6 In at 2.74 Å and 6 Mg at 3.38 Å [distorted icosahedron]", "In": "2 Rh at 2.74 Å, 4 In (2 at 2.89 and 2 at 2.91 Å) and 6 Mg (2 at 3.14 and 4 at 3.35 Å) [icosahedron]"}, "lowest_mixture_of_other_formulas": [{"formula": "Mg3Rh2In7", "space_group": "C2/c", "share_of_atoms": 0.75, "formation_energy_eV_per_atom": -0.333, "structure_is_by_analogy": true}, {"formula": "Mg3RhIn", "space_group": "Cmcm", "share_of_atoms": 0.208, "formation_energy_eV_per_atom": -0.377, "structure_is_by_analogy": true}, {"formula": "MgIn", "space_group": "P4/mmm", "share_of_atoms": 0.042, "formation_energy_eV_per_atom": -0.136, "structure_is_from": "the Materials Project"}], "energy_above_that_mixture_meV_per_atom": 154}, "notes_on_the_results": {"notes": ["The crystal lies 158 meV per atom above another structure of this formula, one built by analogy with a form of CeMgRhIn₃, in space group Pmma. That structure has a formation energy of −0.337 eV per atom and 20.8 Å³ per atom, and is listed with 12 atoms in its primitive cell. On its own mesh of k-points, that structure's gap is zero in r²SCAN.", "No lower state came from starting with parallel or opposed spins."]}, "run_times": {"relaxation_and_ground_state": ["The learned potential PET-MAD, first guess at the structure, which DFT may not use (12 atoms): 14 s on 4 vCPUs (AMD EPYC).", "r²SCAN single point, 6 runs (12 atoms): from 12 s (144 k-points, light settings) to 29 s (144 k-points, spin-polarised, light settings) on 4 vCPUs (Intel Xeon), summing to 2.2 min.", "r²SCAN single point, 3 runs (24 atoms, 72 k-points, spin-polarised, light settings): 13 to 22 s each on 16 vCPUs (Intel Xeon), summing to 50 s.", "r²SCAN relaxation (12 atoms, 245 k-points, 6 steps): 11 s on 16 vCPUs (Intel Xeon).", "r²SCAN single point with band energies (12 atoms, 245 k-points, bands at 95 k-points): 11 s on 16 vCPUs (Intel Xeon).", "Together these used 29 vCPU-minutes."]}}